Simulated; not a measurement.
{"formula": "Ru2Si3", "space_group": "Pbcn", "property": "relaxed structure and ground state", "method": {"name": "PBE", "program": "dft", "in_general": "The crystal is relaxed with density functional theory in a plane-wave PAW code, using PBE, a GGA functional, with spin. DFT starts from a learned potential's guess (PET-MAD or PET-OMat) where that lies near the starting structure, and from the starting structure too where the guess goes far. A few collinear magnetic orders are tried wherever a moment survives, and the relaxation keeps the starting symmetry unless such an order lowers it. All this is at 0 K, for perfectly ordered crystals, without zero-point energy, spin–orbit coupling, a Hubbard U or long-range dispersion forces."}, "structure": {"cell": {"a": 11.13, "b": 9.003, "c": 5.567}, "sites": [["Ru", "4c", 0, 0.0406, 0.25], ["Ru", "4c", 0, 0.575, 0.25], ["Ru", "8d", 0.2459, 0.1874, 0.2371], ["Si", "8d", 0.0734, 0.2072, 0.9443], ["Si", "8d", 0.1309, 0.3937, 0.3954], ["Si", "8d", 0.18, 0.0633, 0.5879]], "relaxed_in": "PBE", "starting_structure": "a calculated one from the Materials Project", "before_relaxation": {"space_group": "Pbcn", "cell": {"a": 11.091, "b": 8.951, "c": 5.543}, "sites": [["Ru", "4c", 0, 0.0399, 0.25], ["Ru", "4c", 0, 0.5762, 0.25], ["Ru", "8d", 0.2456, 0.1878, 0.2369], ["Si", "8d", 0.0741, 0.2056, 0.9418], ["Si", "8d", 0.1321, 0.3962, 0.3963], ["Si", "8d", 0.1797, 0.0628, 0.5868]]}}, "values": {"volume_Å3_per_atom": 13.95, "density_g_per_cm3": 6.82, "formation_energy_eV_per_atom": -0.619, "band_gap_eV": 0.55, "least_direct_gap_eV": 0.55, "magnetic_order": "none"}, "notes_on_the_results": {"notes": ["Relaxed Ru₂Si₃: space group Pbcn, 40 atoms in the primitive cell, 13.95 Å³ per atom, 6.82 g/cm³", "Neighbours: Ru1 has 8 Si at 2.39 to 2.76 Å and 4 Ru (2 at 2.88 and 2 at 3.04 Å). Ru2 has 6 Si (2 at 2.33, 2 at 2.38 and 2 at 2.47 Å) and 4 Ru (2 at 3.00 and 2 at 3.09 Å). Ru3 has 7 Si at 2.37 to 2.53 Å and 4 Ru (3 at 3.00 and 1 at 3.04 Å). Si1 has 5 Ru at 2.38 to 2.61 Å and 3 Si (1 at 2.65, 1 at 2.71 and 1 at 2.82 Å). Si2 has 4 Ru at 2.33 to 2.47 Å and 2 Si at 2.74 and 2.81 Å. Si3 has 5 Ru at 2.37 to 2.76 Å and 4 Si at 2.65 to 2.82 Å.", "Formation energy: −0.619 eV per atom, from hcp Ru (space group P6_3/mmc) and Si (space group Fd-3m).", "Magnetism: no moments survive from a start with parallel spins.", "Band gap (PBE): 0.55 eV, direct, at Γ."]}, "run_times": {"this_calculation": ["The learned potential PET-MAD, first guess at the structure, which DFT may not use (40 atoms): 13 s on 4 vCPUs (AMD EPYC).", "PBE single point, 2 runs (40 atoms): 1.9 min (64 k-points) and 2.1 min (16 k-points, spin-polarised) on 4 vCPUs (Intel Xeon).", "PBE single point (40 atoms, 72 k-points): 13 s on 16 vCPUs (AMD EPYC).", "PBE relaxation (40 atoms, 32 k-points, 5 steps): 19 s on 16 vCPUs (Intel Xeon).", "PBE single point with band energies, 2 runs (40 atoms, 54 k-points): 19 s (bands at 4 k-points) and 50 s (bands at 69 k-points) on 16 vCPUs (Intel Xeon).", "Together these used 44 vCPU-minutes."]}}